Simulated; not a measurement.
{"formula": "YRuIrP2", "space_group": "I-4m2", "property": "plasma frequency and Fermi velocity", "method": {"name": "r²SCAN", "program": "The DFT code and BoltzTraP2 26.3.1", "known_error": "In our tests on 28 metals, its plasma frequencies missed the measured ones by 13% in the median and were mostly too high, most of all in the magnets Fe and FeSn, at 1.7 and 2.6 times the measured."}, "notes": ["BoltzTraP2 interpolated the bands from 264 irreducible k-points. The sums over the Fermi surface are at 300 K, without spin–orbit coupling. The plasma frequency is Drude's, unscreened. All electrons are taken to have one mean free path λ, which isn't calculated. Correlations that make electrons heavier are left out."], "values": {"plasma_frequency_eV": 4.52, "rms_fermi_velocity_1e5_m_per_s": 6.15, "resistivity_times_mean_free_path_1e-16_ohm_m2": 15.4, "lowest_plasma_frequency_eV": 3.89, "highest_plasma_frequency_eV": 5.58, "resistivity_times_mean_free_path_along_best_axis_1e-16_ohm_m2": 11.1, "resistivity_times_mean_free_path_along_worst_axis_1e-16_ohm_m2": 19.1}, "structure": {"cell": {"a": 4.001, "c": 9.678}, "sites": [["Y", "2a", 0, 0, 0], ["Ru", "2c", 0, 0.5, 0.25], ["Ir", "2d", 0, 0.5, 0.75], ["P", "4e", 0, 0, 0.3817]], "relaxed_in": "r²SCAN", "starting_structure": "a calculated one from the Alexandria database"}, "ground_state": {"method": "r²SCAN", "program": "dft", "energy_above_hull_meV_per_atom": 75, "magnetic_order": "none"}, "notes_on_the_results": {"notes": ["The plasma frequency is 3.89 eV in the ab plane and 5.58 along c, with a root mean square of 4.52. On their own k-mesh, these sums have 0.32 states per eV and atom at the Fermi level.", "The resistivity times λ is 19.1 × 10⁻¹⁶ Ω m² in the ab plane and 11.1 along c, with a harmonic mean of 15.4."]}, "run_times": {"this_property": ["r²SCAN single point with band energies, 3 runs (5 atoms, 576 k-points): from 11 s (bands at 100 k-points) to 22 s (bands at 320 k-points) on 4 vCPUs (AMD EPYC), summing to 51 s.", "BoltzTraP2, band interpolation and Boltzmann transport, 2 runs (5 atoms, 3 bands): 7 s (100 irreducible k-points) and 8 s (264 irreducible k-points) on 4 vCPUs (AMD EPYC).", "Together these used 4.4 vCPU-minutes."]}}